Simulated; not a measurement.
{"formula": "Cs3AcAs2O6", "space_group": "P-3m1", "property": "electric field gradients and quadrupole couplings", "method": {"name": "r²SCAN", "program": "dft", "known_error": "In our tests on 74 crystals, 83 quadrupole couplings of various elements lay typically 10% from the measured ones, and within 25% four times in five, though small ones can be far off."}, "notes": ["The gradients are for atoms at rest. Vzz is the tensor's principal value of largest size. A coupling is the size of eQVzz/h, for the isotope's tabulated quadrupole moment Q (Stone, IAEA, INDC(NDS)-0833, 2021). A site's number counts its element's sites in the structure's order.", "We haven't compared a gradient at Ac with measurement, so the known error doesn't cover it.", "The values leave out spin–orbit coupling.", "The remaining notes are on the crystal's structure and ground state.", "The gap in r²SCAN is typically 20 to 30% too narrow, by our tests."], "values": {"sites": {"Cs1": {"Vzz_1e21_V_per_m2": -9.01, "asymmetry": 0.0, "isotope": "133Cs", "quadrupole_coupling_size_MHz": 0.747, "highest_NQR_line_MHz": 0.16}, "Cs2": {"Vzz_1e21_V_per_m2": 9.21, "asymmetry": 0.0, "isotope": "133Cs", "quadrupole_coupling_size_MHz": 0.764, "highest_NQR_line_MHz": 0.164}, "Ac": {"Vzz_1e21_V_per_m2": 8.16, "asymmetry": 0.0}, "As": {"Vzz_1e21_V_per_m2": -23.2, "asymmetry": 0.0, "Vzz_axis": "along c", "isotope": "75As", "quadrupole_coupling_size_MHz": 174, "highest_NQR_line_MHz": 87.1}, "O": {"Vzz_1e21_V_per_m2": 9.23, "asymmetry": 0.01, "isotope": "17O", "quadrupole_coupling_size_MHz": 5.71, "highest_NQR_line_MHz": 1.71}}}, "structure": {"cell": {"a": 6.299, "c": 7.921}, "sites": [["Cs", "1a", 0, 0, 0], ["Cs", "2d", "1/3", "2/3", 0.3168], ["Ac", "1b", 0, 0, 0.5], ["As", "2d", "1/3", "2/3", 0.7796], ["O", "6i", 0.188, 0.812, 0.6803]], "relaxed_in": "r²SCAN", "starting_structure": "a calculated one from the Alexandria database"}, "ground_state": {"method": "r²SCAN", "program": "dft", "energy_above_hull_meV_per_atom": 0, "magnetic_order": "none"}, "notes_on_the_results": {"notes": ["By Löwdin's projections, As's p orbital along the axis of Vzz holds 1.07 electrons, and the two across it 0.62 each on average. These counts move charge from anions to cations, so they compare only between sites with like neighbours, and to about 0.03 electron. In our tests such counts followed large changes of a gradient, but not always those of about 10%."]}, "run_times": {"this_property": ["r²SCAN single point with electric field gradients (12 atoms, 144 k-points): 21 s on 4 vCPUs (Intel Xeon).", "r²SCAN single point (12 atoms, 144 k-points): 27 s on 4 vCPUs (Intel Xeon).", "Together these used 3.2 vCPU-minutes."]}}